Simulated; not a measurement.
{"formula": "La5Pt2Sb", "space_group": "I4/mcm", "property": "magnetic ground state among collinear orders", "method": {"name": "r²SCAN", "program": "dft", "known_error": "On metals with no moment on V to Ni or in an f shell in our tests, it told rightly whether a magnet has a net moment or is an antiferromagnet in 4 of 7, gave moments to 7 of 18 that have no magnetic order, and made weak magnets' moments several times too large. Its competing phases and elements may have used any of our builds. Put on one zero, their energies agreed within 0.13 meV per atom in nine of ten, but about one magnetic run in fifty ended in another state."}, "notes": ["The moments are spins alone, and a site's is that within a sphere whose radius is about 0.4 of its atom's shortest bond.", "A label such as La1 counts that element's sites, in the structure's order.", "The values with spin–orbit coupling rest on a further run, with no atom moved and the spins started along c. All the others leave it out.", "The polarisation is averaged over about 0.1 eV."], "caution": "Some of these results are doubtful; see the notes after them.", "structure": {"cell": {"a": 8.287, "c": 13.927}, "sites": [["La", "4c", 0, 0, 0], ["La", "16l", 0.1564, 0.6564, 0.1372], ["Pt", "8h", 0.3581, 0.8581, 0], ["Sb", "4a", 0, 0, 0.25]], "relaxed_in": "r²SCAN", "starting_structure": "a calculated one from the Alexandria database"}, "values": {"magnetic_order": "ferromagnetic", "kind_of_order_is_decided_in_this_method": false, "net_moment_μB_per_formula_unit": 0.53, "magnetisation_T": 0.026, "site_moments_μB": {"La1": -0.04, "La2": 0.04}, "spin_polarisation_at_fermi_level_percent": 6, "with_spin_orbit": {"net_spin_moment_μB_per_formula_unit": 0.52}, "without_it_on_the_same_k_points": {"net_spin_moment_μB_per_formula_unit": 0.52}, "list_of_orders": [{"order": "parallel spins", "energy_meV_per_magnetic_atom": 0}, {"order": "no moments", "energy_meV_per_magnetic_atom": 3.1}]}, "ground_state": {"method": "r²SCAN", "program": "dft", "energy_above_hull_meV_per_atom": 27}, "notes_on_the_results": {"notes": ["By their coarse meshes of k-points, the list's energies can be several meV off.", "The magnetic order is undecided, since the lowest states are too close to rank with confidence. One of them has no moments, and the values are for another. DFT often gives a metal weak moments that the real one lacks, so this one's may not be real.", "This is the lowest state found from eight collinear starts. The list's distances and energies, per La or Pt atom, are from rougher runs with fewer k-points, on the structure relaxed from parallel spins. With the full k-points, and relaxed only where that promised a gain, the best other state lies 3.3 meV per La or Pt atom higher."]}}